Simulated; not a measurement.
{"formula": "TiTa2Be9", "space_group": "R-3m", "property": "magnetic ground state among collinear orders", "method": {"name": "r²SCAN", "program": "dft", "known_error": "On metals with no moment on V to Ni or in an f shell in our tests, it told rightly whether a magnet has a net moment or is an antiferromagnet in 4 of 7, gave moments to 7 of 18 that have no magnetic order, and made weak magnets' moments several times too large. Its competing phases and elements may have used any of our builds. Put on one zero, their energies agreed within 0.13 meV per atom in nine of ten, but about one magnetic run in fifty ended in another state."}, "notes": ["The moments are spins alone, and a site's is that within a sphere whose radius is about 0.4 of its atom's shortest bond.", "The values with spin–orbit coupling rest on a further run, with no atom moved and the spins started along c. All the others leave it out."], "caution": "Some of these results are doubtful; see the notes after them.", "values": {"magnetic_order": "antiferromagnetic", "kind_of_order_is_decided_in_this_method": false, "net_moment_μB_per_formula_unit": 0.0, "site_moments_μB": {"Ti": [0.26, -0.26]}, "with_spin_orbit": {"sizes_of_spin_moments_μB": {"Ti": 0.24}}, "without_it_on_the_same_k_points": {"sizes_of_spin_moments_μB": {"Ti": 0.27}}, "list_of_orders": [{"order": "parallel spins", "energy_meV_per_magnetic_atom": 0}, {"order": "the ground state's order (spins opposed in 2/3 of the Ti–Ti pairs at 4.54 Å and 1/3 at 7.47 Å)", "energy_meV_per_magnetic_atom": 4.3}, {"order": "spins opposed in 2/3 of the Ti–Ti pairs at 4.54 Å and 2/3 at 7.47 Å", "energy_meV_per_magnetic_atom": 5.7}, {"order": "spins opposed in 1/3 of the Ti–Ti pairs at 4.54 Å and 5/6 at 7.47 Å", "energy_meV_per_magnetic_atom": 7.2}]}, "structure": {"cell": {"a": 4.544, "c": 20.997}, "sites": [["Ti", "3a", 0, 0, 0], ["Ta", "6c", 0, 0, 0.1412], ["Be", "3b", 0, 0, 0.5], ["Be", "6c", 0, 0, 0.335], ["Be", "18h", 0.1633, 0.8367, 0.2511]], "relaxed_in": "r²SCAN", "starting_structure": "a calculated one from the Open Quantum Materials Database"}, "ground_state": {"method": "r²SCAN", "program": "dft", "energy_above_hull_meV_per_atom": 14}, "notes_on_the_results": {"notes": ["By their coarse meshes of k-points, the list's energies can be several meV off.", "The magnetic order is undecided, since the lowest states are too close to rank with confidence. The values are for one of them. Spins are opposed in 2/3 of the Ti–Ti pairs at 4.54 Å. The spins form alternating (101) layers, 3.9 Å apart. DFT often gives a metal weak moments that the real one lacks, so this one's may not be real.", "This is the lowest state found from six collinear starts. The list's distances and energies, per Ti, are from rougher runs with fewer k-points, on the structure relaxed from parallel spins. With the full k-points, and relaxed only where that promised a gain, this state lies 2.9 meV per Ti below parallel spins. Relaxing this order promised next to no gain, so its structure is the one to which the parallel start relaxed. The list leaves out further states, from +13.2 up."]}}